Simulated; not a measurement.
{"material": "amorphous Sn₈₀Zr₁₄Zn₆ oxide", "nominal_atomic_percent": {"O": 65.99, "Sn": 27.21, "Zn": 2.04, "Zr": 4.76}, "how_its_cells_were_made": "The learned potential PET-MAD-S 1.6 cooled 6 melts of about 100 atoms (starting temperature 3000 to 3600 K) at 66 to 79 K/ps, with its pressure corrected to DFT's, to 45% of their starting temperature, and then to 300 K in a few ps. VASP, in r²SCAN+rVV10 without spin, then relaxed each glass's atoms and volume at 0 K. Springs kept the hot anions from pairing. So fast a quench leaves more disorder than a real glass has, and the composition may really crystallise or unmix.", "cells": 6, "density": {"method": "The volume that VASP's r²SCAN+rVV10 gave after the learned potential's quench.", "known_error": "It was 4% from the measured density (root mean square) in 45 oxide glasses and dense films.", "g_per_cm3": 6.36}, "thermal_conductivity": {"method": "Calculated by the harmonic theory of Allen and Feldman, in r²SCAN+rVV10 without spin, by our plane-wave PAW DFT code. That relaxed each cell's atoms again at its volume, to 0.003 eV/Å, and found its force constants by perturbation theory, at 500 eV and Γ. They were interpolated to 4×4×4 wavevectors, with the long-ranged forces of the Born charges. A mode's diffusivity sums its couplings to the others by the heat flux, and we gave that sum's delta function a Gaussian's standard deviation of 1.1 meV, which is four spacings of the lower half of the modes. The modes have Bose–Einstein statistics, and the structure is frozen at every temperature. Anharmonicity, the long free paths of sound waves, any electrons' heat and a film's interfaces are left out.", "known_error": "It usually reads low, and it failed its check on films. For about 55 bulk oxide glasses at room temperature, it gave a median 0.8 of the measured value, and 0.65 to 1.1 for eight in ten. About a quarter of those were measured as diffusivities, which we multiplied by our own heat capacities. For 19 oxide and nitride films the median was 0.8 too, but that range was 0.5 to 1.6, and it predicted the changes between one laboratory's films no better than assuming none. In–Zn and In–Ga–Zn oxides read 0.45 to 0.75, and no oxide of Hf or Zr could be checked. Other temperatures are nearly unchecked, and the cold values can be much lower still, as Si₃N₄'s was at 100 K.", "numerical_tests": "In tests on three to fourteen oxide cells each, other k-points, a higher cutoff or HSE06 moved the value at 300 K by under 2%. Twice the atoms moved Al₂O₃'s by 2%, and SiO₂'s by −1 ± 8%. VASP's force constants, with our own sum, agreed within 3% in two cells.", "at_300_k_w_per_m_k": 0.843, "its_standard_error_over_the_cells": 0.008, "by_cell_at_300_k_w_per_m_k": {"1": 0.834, "2": 0.872, "3": 0.834, "4": 0.861, "5": 0.83, "6": 0.827}, "thermal_diffusivity_at_300_k_mm2_per_s": 0.342, "by_temperature_w_per_m_k": {"100 K": 0.438, "150 K": 0.596, "200 K": 0.708, "250 K": 0.787, "300 K": 0.843, "400 K": 0.912, "500 K": 0.95, "600 K": 0.972}}, "minimum_thermal_conductivity": {"method": "Cahill and Pohl's formula, for comparison, with the speeds of sound from Voigt's averages of VASP's r²SCAN+rVV10 elastic constants. For those a learned potential proposed how the ions follow a strain.", "known_error": "For about 75 oxides and nitrides, the value at 300 K was a median 1.0 times the measured one, and 0.7 to 1.6 for eight in ten. Such cells' Young's moduli average about a fifth under the measured ones, so the speeds are probably a tenth low.", "longitudinal_and_transverse_speeds_km_per_s": [5.44, 2.82], "at_300_k_w_per_m_k": 1.0, "at_high_temperature_w_per_m_k": 1.1}, "thermodynamics": {"method": "Our harmonic sums over the same r²SCAN+rVV10 modes of our DFT code, at constant volume.", "known_error": "They weren't checked against measurements. They leave out anharmonicity, expansion, the glass transition and the configurational entropy.", "heat_capacity_j_per_g_k": {"100 K": 0.159, "150 K": 0.24, "200 K": 0.305, "250 K": 0.353, "300 K": 0.388, "400 K": 0.433, "500 K": 0.458, "600 K": 0.474}, "vibrational_entropy_at_300_k_j_per_k_and_mole_of_atoms": 19.5, "zero_point_energy_mev_per_atom": 68.5}, "vibrations": {"method": "Our sums over the same harmonic r²SCAN+rVV10 modes and Allen–Feldman diffusivities of our DFT code, with the cells pooled. A participation ratio is 1 where all atoms share a mode's energy equally.", "known_error": "They weren't checked against measurements. In four cells of various glasses, VASP's wavenumbers agreed within about 5 cm⁻¹ (root mean square). So small a cell describes the lowest band poorly, and overstates a localised mode's participation ratio.", "columns": ["per cent of the modes", "their mean diffusivity in mm²/s", "per cent of the conductivity at 300 K", "their mean participation ratio at Γ", "per cent of the infrared intensity at Γ, by the Born charges of every cell"], "by_wavenumber_per_cm": {"0 to 50": [1.1, 1.149, 5.0, 0.16, 0.1], "50 to 100": [6.8, 0.541, 14.0, 0.26, 0.8], "100 to 150": [9.8, 0.453, 16.7, 0.3, 1.6], "150 to 200": [9.6, 0.415, 14.5, 0.36, 3.1], "200 to 250": [9.5, 0.335, 11.2, 0.41, 5.9], "250 to 300": [8.4, 0.27, 7.7, 0.38, 9.4], "300 to 350": [6.8, 0.244, 5.3, 0.36, 10.8], "350 to 400": [5.7, 0.241, 4.1, 0.31, 10.0], "400 to 450": [6.5, 0.24, 4.3, 0.29, 11.8], "450 to 500": [6.6, 0.271, 4.6, 0.29, 11.6], "500 to 550": [6.0, 0.276, 3.9, 0.27, 10.4], "550 to 600": [5.1, 0.274, 3.0, 0.27, 8.2], "600 to 650": [5.1, 0.244, 2.4, 0.24, 6.3], "650 to 700": [4.7, 0.217, 1.8, 0.21, 3.8], "700 to 750": [4.0, 0.164, 1.0, 0.15, 3.0], "750 to 800": [2.8, 0.083, 0.3, 0.08, 1.9], "800 to 850": [1.0, 0.031, 0.0, 0.03, 1.0], "850 to 900": [0.3, 0.011, 0.0, 0.02, 0.3]}}, "dielectric_response": {"method": "Perturbation theory in r²SCAN+rVV10 by our DFT code, on a shifted 2×2×2 mesh, with the ions' part from the harmonic modes at Γ. One soft mode can dominate that part in a cell, so these are medians over every cell.", "known_error": "These weren't themselves checked against measurements. In 356 oxide cells both constants were a median 2% above those of a method in VASP, whose static constant erred by about 25% against measured oxides. That one was 1.6 to 1.8 times too high for five of nine films with much La or Zr, and only 0.4 to 0.6 of the four highest measured constants, those of Nb₂O₅, SrTa₂O₆, LaLuO₃ and a bismuth borate.", "electronic_dielectric_constant": 4.31, "static_dielectric_constant": 14.9, "mean_born_charges_e": {"O": -2.14, "Sn": 4.18, "Zn": 2.27, "Zr": 4.94}}, "run_times": ["r²SCAN+rVV10 relaxation, perturbation theory with a field and Allen–Feldman sums in our DFT code, 6 runs (100 atoms): 579 to 708 s each on 16 vCPUs (AMD EPYC)."]}